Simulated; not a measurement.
{"film": "amorphous In–Ga oxide (In:Ga = 1:2)", "defect": "none", "method": "Plane-wave PAW DFT in VASP 6.6.1, with the potentials In_d, Ga_d_GW, Zn, O and H, at 450 eV, in a periodic amorphous cell of about 72 metal atoms, made self-consistent at the one k-point (¼, ¼, ¼). Each run begins with a rough one in PBEsol, which in a charged cell gives a BRMIX warning, as it starts from neutral atoms. Every run is a single point at a structure that r²SCAN relaxed in our DFT code, in a cell that a learned potential had quenched. r²SCAN and LAK are meta-GGAs, and HSE06 is a screened hybrid. A quadrupole coupling, as NMR sees it, is C_Q = eQV_zz/h, where V_zz is the largest principal value in size of the electric field gradient at the nucleus, with the atoms at rest and no spin. η is that tensor's asymmetry, from 0 to 1, and near 1 the sign of C_Q means little. Q is 2.85783 for ²H, −25.58 for ¹⁷O, 772 for ¹¹⁵In, 107 for ⁷¹Ga and 122 for ⁶⁷Zn, in mb (Pyykkö, Mol. Phys. 116, 1328, 2018), the last good to 8%. The cores are frozen, so their polarisation is left out. Semicore r²SCAN frees the s and p shells under the metals' d shells, with their _sv_GW potentials at 520 eV. In, Ga and Zn count as bonded to O within 2.65, 2.35 and 2.5 Å, and to H within 2.45, 2.2 and 2.25, and H to O within 1.3.", "film's_making": "The film is modelled by 8 cubic, periodic and stoichiometric cells of 180 atoms, with no surface and no hydrogen of their own. A learned potential cooled each from a melt, at 10 K/ps from 1,900 to 700 K, at no pressure. r²SCAN relaxed the cells to zero pressure, though a cube keeps a shear stress of about 1 GPa, and aged them: it put a vacancy (neutral, and +2) or a proton at each O, or a hydride beside each metal atom, relaxed, undid that and relaxed again, and kept any form that was over 0.04 eV lower with no O–O or metal–metal bond. A wider search can still find lower ones. A sputtered or ALD film isn't made so, and its structure may differ.", "known_errors": "Against PySCF's r²SCAN with all electrons in 11 small molecules, the gradients at In, Ga and Zn were on average 10 to 12% too small with the usual potentials, and 2 to 4% with semicore ones, which free the next s and p shells. With either they were about 4% too small at O, and 3% too large at H. In four cells of amorphous InGaZnO₄, semicore potentials raised In's by 10%, Ga's by 9% and Zn's by 4%. No value here is corrected for that. In five defects' cells with the usual potentials, a cutoff of 600 eV or four k-points moved an element's in r²SCAN by under 1% on average. No larger cell was tried, and no second code has repeated a film.", "lab_check": "Against seven measured couplings of Zn, Ga and O in crystalline oxides and hydroxides, r²SCAN's median miss was 20%, which misses our bar of 15%, LAK's 20% and HSE06's 18%. r²SCAN's were 20 to 26% too small at three Ga, 43% at the one Zn, and up to 17% too large at three O. With semicore potentials, which we tried afterwards, its median miss was 18%. We found none at In or H, or in a film.", "series": "Quadrupole couplings: perfect cells of amorphous In–Ga oxide (In:Ga = 1:2)", "cell": {"name": "cell 8", "atoms": "In24 Ga48 O108", "side_Å": 13.18, "film's_density_g/cm³": 5.82}, "¹¹⁵In": {"columns": "the atom (and its neighbours), its shortest and longest bonds in Å, C_Q in MHz in r²SCAN, LAK, HSE06 and semicore r²SCAN, and η in r²SCAN", "rows": ["0 (6 O) 2.09 2.36 -180 -177 -190 -185 0.54", "1 (6 O) 2.05 2.36 -348 -345 -368 -371 0.14", "2 (5 O) 2.05 2.29 -94 -95 -99 -93 0.21", "3 (6 O) 2.10 2.38 282 279 297 304 0.64", "4 (5 O) 2.05 2.55 -289 -287 -307 -322 0.32", "5 (5 O) 2.11 2.18 261 256 274 293 0.54", "6 (5 O) 2.09 2.22 -190 -188 -203 -212 0.79", "7 (4 O) 2.05 2.15 274 270 290 304 0.51", "8 (5 O) 2.05 2.45 -339 -336 -357 -358 0.28", "9 (6 O) 2.07 2.53 310 307 325 332 0.93", "10 (5 O) 2.10 2.21 -191 -188 -203 -217 0.82", "11 (6 O) 2.08 2.38 197 195 207 217 0.87", "12 (5 O) 2.10 2.26 151 149 161 171 0.84", "13 (5 O) 2.09 2.19 65 66 67 81 0.35", "14 (5 O) 2.06 2.16 136 133 143 146 0.82", "15 (5 O) 2.03 2.31 -185 -184 -194 213 0.98", "16 (5 O) 2.07 2.21 -187 -184 -197 -201 0.95", "17 (5 O) 2.08 2.21 173 171 183 201 0.89", "18 (5 O) 2.05 2.31 118 116 124 133 0.99", "19 (6 O) 2.05 2.40 -295 -294 -311 -308 0.73", "20 (6 O) 2.07 2.35 239 237 249 254 0.96", "21 (5 O) 2.12 2.21 -172 -170 -181 -194 0.84", "22 (6 O) 2.14 2.42 -169 -168 -178 -180 0.95", "23 (6 O) 2.10 2.25 167 166 174 184 0.68"], "mean_size_of_C_Q_MHz": {"all": {"r²SCAN": 209, "LAK": 207, "HSE06": 220, "semicore r²SCAN": 228}, "the 14 with 5 O": {"r²SCAN": 182, "LAK": 180, "HSE06": 192, "semicore r²SCAN": 203}, "the 9 with 6 O": {"r²SCAN": 243, "LAK": 241, "HSE06": 255, "semicore r²SCAN": 259}}}, "⁷¹Ga": {"columns": "the atom (and its neighbours), its shortest and longest bonds in Å, C_Q in MHz in r²SCAN, LAK, HSE06 and semicore r²SCAN, and η in r²SCAN", "rows": ["24 (4 O) 1.81 1.93 -26.7 -26.8 -27.7 -28.6 0.84", "25 (4 O) 1.83 1.87 -12.1 -12.0 -12.7 -13.2 0.54", "26 (6 O) 1.89 2.08 9.9 10.0 -10.2 -11.2 0.97", "27 (4 O) 1.80 1.93 22.6 22.7 23.5 24.2 0.53", "28 (5 O) 1.86 1.96 16.8 16.8 17.3 18.3 0.36", "29 (5 O) 1.86 2.10 23.5 23.8 24.2 25.8 0.78", "30 (5 O) 1.81 2.03 -23.9 -24.0 -24.9 -26.2 0.66", "31 (5 O) 1.86 2.03 13.0 13.0 13.4 14.4 0.92", "32 (5 O) 1.83 2.21 19.1 19.4 19.8 20.7 0.49", "33 (5 O) 1.85 2.18 24.3 24.6 25.1 25.9 0.81", "34 (4 O) 1.85 1.86 -7.1 -7.1 -7.4 -7.9 0.73", "35 (4 O) 1.82 1.87 -9.2 9.2 -9.7 -10.0 0.99", "36 (4 O) 1.85 1.88 12.3 12.4 12.6 13.7 0.09", "37 (4 O) 1.80 1.88 21.9 21.9 22.7 23.9 0.43", "38 (4 O) 1.84 1.88 7.3 7.3 7.7 7.6 0.48", "39 (4 O) 1.82 1.92 -14.8 -14.9 -15.3 -16.1 0.48", "40 (4 O) 1.80 2.00 22.1 22.2 23.1 24.1 0.58", "41 (5 O) 1.82 2.16 -27.0 -27.3 -28.1 -29.4 0.73", "42 (5 O) 1.85 2.04 -12.4 -12.6 -12.9 -13.8 0.47", "43 (4 O) 1.82 1.88 13.5 13.5 14.1 14.4 0.29", "44 (4 O) 1.80 1.87 13.4 13.3 13.9 14.6 0.76", "45 (4 O) 1.81 1.87 20.3 20.1 20.9 21.9 0.36", "46 (4 O) 1.78 1.87 -17.9 -17.9 -18.7 -19.4 0.98", "47 (4 O) 1.84 1.93 21.3 21.4 21.8 23.2 0.54", "48 (4 O) 1.82 1.84 -8.9 -8.9 -9.2 -9.7 0.71", "49 (5 O) 1.86 2.06 -14.6 -14.7 -15.2 -15.7 0.40", "50 (4 O) 1.79 1.91 11.8 11.8 12.1 12.7 0.92", "51 (4 O) 1.83 1.89 23.3 23.2 24.0 24.7 0.61", "52 (4 O) 1.81 1.86 13.9 13.9 14.4 15.2 0.37", "53 (4 O) 1.84 1.88 -8.3 -8.4 -8.6 -9.3 0.68", "54 (5 O) 1.88 2.04 -26.2 -26.5 -27.2 -28.8 0.20", "55 (4 O) 1.81 1.84 -10.1 -10.0 -10.4 -11.4 0.70", "56 (5 O) 1.89 2.10 21.9 22.0 22.4 24.2 0.83", "57 (4 O) 1.83 1.91 15.8 16.0 16.5 17.3 0.41", "58 (4 O) 1.78 1.97 -29.2 -29.2 -30.3 -32.0 0.11", "59 (4 O) 1.78 1.91 17.9 17.9 18.5 19.7 0.73", "60 (5 O) 1.86 2.06 -10.0 -10.1 -10.6 -10.5 0.21", "61 (4 O) 1.82 1.88 12.5 12.5 12.9 13.7 0.40", "62 (4 O) 1.83 1.88 -12.1 -12.2 -12.8 -13.5 0.70", "63 (4 O) 1.77 1.92 22.5 22.5 23.3 24.3 0.71", "64 (5 O) 1.82 2.25 22.7 23.1 23.6 23.9 0.55", "65 (6 O) 1.92 2.16 16.2 16.4 16.6 17.6 0.12", "66 (4 O) 1.82 1.96 25.0 25.2 26.0 27.6 0.59", "67 (4 O) 1.80 1.87 15.4 15.3 15.9 16.9 0.50", "68 (5 O) 1.90 1.97 14.8 15.0 15.1 16.0 0.46", "69 (5 O) 1.86 2.09 12.4 12.5 12.7 13.1 0.32", "70 (4 O) 1.78 1.89 -17.1 -17.0 -18.0 -18.3 0.47", "71 (4 O) 1.79 1.89 -14.2 -14.1 -14.9 -15.8 0.19"], "mean_size_of_C_Q_MHz": {"all": {"r²SCAN": 16.9, "LAK": 16.9, "HSE06": 17.5, "semicore r²SCAN": 18.3}, "the 31 with 4 O": {"r²SCAN": 16.1, "LAK": 16.2, "HSE06": 16.8, "semicore r²SCAN": 17.6}, "the 15 with 5 O": {"r²SCAN": 18.8, "LAK": 19.0, "HSE06": 19.5, "semicore r²SCAN": 20.4}}}, "¹⁷O": {"columns": "the atom (and its neighbours), its shortest and longest bonds in Å, C_Q in MHz in r²SCAN, LAK, HSE06 and semicore r²SCAN, and η in r²SCAN", "rows": ["72 (InGa2) 1.85 2.13 5.95 5.56 6.18 5.97 0.38", "73 (Ga3) 1.89 1.96 4.16 3.96 4.29 4.17 0.09", "74 (In2Ga) 1.87 2.15 5.00 4.78 5.14 5.01 0.55", "75 (In2Ga) 1.80 2.11 6.09 5.58 6.36 6.09 0.19", "76 (InGa2) 1.86 2.13 5.36 5.00 5.56 5.36 0.25", "77 (In2Ga) 1.84 2.09 -4.71 -4.47 -4.86 -4.71 0.88", "78 (Ga2) 1.81 1.86 4.38 4.12 4.57 4.41 0.72", "79 (In2Ga2) 1.86 2.36 -2.69 -2.59 -2.73 -2.70 0.52", "80 (In2Ga2) 1.96 2.42 2.96 2.81 3.11 2.97 0.41", "81 (InGa2) 1.87 2.16 4.87 4.46 5.14 4.88 0.42", "82 (InGa2) 1.83 2.14 5.59 5.29 5.77 5.60 0.40", "83 (Ga2) 1.77 1.78 -5.05 -4.75 -5.23 -5.06 0.94", "84 (In2Ga) 1.82 2.10 5.69 5.37 5.86 5.70 0.26", "85 (In3) 2.05 2.09 5.31 4.90 5.60 5.30 0.73", "86 (InGa2) 1.80 2.14 4.75 4.43 4.96 4.75 0.74", "87 (In2Ga) 1.82 2.18 5.19 4.86 5.38 5.19 0.32", "88 (InGa2) 1.81 2.28 6.05 5.67 6.25 6.08 0.46", "89 (InGa2) 1.83 2.06 5.30 5.03 5.47 5.30 0.17", "90 (In2Ga) 1.84 2.18 5.84 5.49 6.07 5.84 0.20", "91 (In2Ga2) 1.96 2.16 -1.57 -1.51 1.68 -1.56 0.98", "92 (InGa2) 1.88 2.06 5.73 5.49 5.86 5.73 0.42", "93 (In2Ga) 1.85 2.35 5.50 5.23 5.61 5.52 0.33", "94 (InGa2) 1.87 2.14 2.87 2.67 2.96 2.86 0.75", "95 (In2Ga) 1.82 2.21 5.27 4.94 5.49 5.29 0.48", "96 (In2Ga2) 1.85 2.26 2.98 2.79 3.11 2.99 0.25", "97 (Ga3) 1.87 1.97 6.48 6.00 6.72 6.49 0.14", "98 (In3Ga) 1.93 2.33 2.39 2.31 2.49 2.38 0.49", "99 (InGa2) 1.83 2.14 5.84 5.47 6.08 5.84 0.36", "100 (InGa2) 1.86 2.09 2.19 1.93 2.37 2.18 0.78", "101 (Ga3) 1.84 1.96 6.00 5.73 6.11 6.02 0.21", "102 (InGa2) 1.83 2.12 6.24 5.81 6.47 6.25 0.19", "103 (In2Ga) 1.87 2.11 5.43 5.03 5.69 5.42 0.03", "104 (InGa2) 1.83 2.12 5.66 5.19 5.91 5.66 0.67", "105 (InGa3) 1.86 2.23 2.47 2.42 2.51 2.48 0.54", "106 (InGa2) 1.80 2.05 5.47 5.10 5.67 5.48 0.56", "107 (InGa2) 1.85 2.45 4.44 4.15 4.63 4.45 0.52", "108 (Ga3) 1.86 1.92 5.99 5.63 6.18 6.01 0.15", "109 (InGa2) 1.85 2.11 4.77 4.47 4.94 4.77 0.30", "110 (InGa2) 1.83 2.18 6.26 5.88 6.49 6.27 0.64", "111 (In2Ga2) 1.86 2.55 4.06 3.84 4.20 4.05 0.11", "112 (InGa2) 1.87 2.12 5.17 4.91 5.35 5.18 0.53", "113 (In2Ga) 1.85 2.09 5.89 5.39 6.14 5.88 0.37", "114 (InGa2) 1.90 2.09 4.93 4.60 5.10 4.93 0.42", "115 (In2Ga) 1.78 2.12 5.60 5.14 5.86 5.61 0.50", "116 (InGa2) 1.82 2.05 4.83 4.58 5.00 4.84 0.43", "117 (Ga4) 1.83 2.10 -2.84 -2.73 -2.93 -2.84 0.53", "118 (Ga3) 1.83 2.04 4.82 4.47 5.04 4.82 0.26", "119 (Ga3) 1.85 1.88 6.72 6.29 6.91 6.73 0.29", "120 (InGa2) 1.82 2.03 5.43 4.97 5.67 5.42 0.04", "121 (InGa2) 1.81 2.28 4.69 4.31 4.95 4.71 0.61", "122 (In2Ga2) 1.84 2.38 3.59 3.46 3.66 3.60 0.82", "123 (InGa2) 1.82 2.17 6.13 5.77 6.35 6.13 0.03", "124 (InGa2) 1.82 2.12 5.01 4.51 5.31 5.01 0.45", "125 (InGa3) 1.88 2.53 3.48 3.27 3.62 3.49 0.47", "126 (InGa2) 1.82 2.07 5.56 5.12 5.82 5.56 0.23", "127 (Ga3) 1.83 1.99 4.77 4.50 4.88 4.77 0.45", "128 (In2Ga) 1.84 2.29 5.37 4.96 5.63 5.38 0.55", "129 (InGa2) 1.81 2.19 5.67 5.31 5.85 5.68 0.35", "130 (Ga3) 1.85 1.91 6.09 5.77 6.26 6.10 0.42", "131 (Ga3) 1.78 2.03 5.27 4.87 5.47 5.28 0.84", "132 (InGa2) 1.83 2.23 -3.64 -3.46 -3.75 -3.65 0.78", "133 (InGa2) 1.85 2.10 5.19 4.77 5.48 5.20 0.39", "134 (In2Ga2) 1.85 2.40 -4.18 -4.05 -4.24 -4.18 0.99", "135 (InGa3) 1.92 2.23 -2.05 -1.95 -2.17 -2.06 0.39", "136 (In2Ga) 1.80 2.31 4.82 4.52 5.04 4.83 0.60", "137 (InGa2) 1.83 2.10 5.37 5.00 5.56 5.38 0.33", "138 (InGa2) 1.83 2.11 5.05 4.75 5.24 5.05 0.35", "139 (InGa2) 1.83 2.18 4.26 3.88 4.47 4.26 0.57", "140 (Ga3) 1.84 1.91 5.83 5.51 6.00 5.85 0.28", "141 (In2Ga) 1.86 2.14 6.09 5.58 6.40 6.08 0.19", "142 (In2Ga) 1.79 2.15 4.79 4.39 5.04 4.80 0.54", "143 (InGa2) 1.85 2.13 4.66 4.35 4.80 4.67 0.90", "144 (In2Ga) 1.78 2.22 5.71 5.32 5.88 5.70 0.29", "145 (In2Ga2) 1.93 2.21 1.29 1.19 1.39 1.28 0.85", "146 (InGa2) 1.88 2.08 4.74 4.44 4.92 4.74 0.18", "147 (InGa2) 1.86 2.09 4.82 4.45 5.08 4.83 0.62", "148 (InGa2) 1.85 2.10 4.53 4.18 4.75 4.53 0.78", "149 (Ga3) 1.84 2.04 4.13 3.83 4.34 4.14 0.69", "150 (In4) 2.18 2.31 4.69 4.39 4.94 4.70 0.17", "151 (InGa3) 1.84 2.38 3.13 2.93 3.28 3.14 0.56", "152 (In2Ga) 1.84 2.13 6.09 5.63 6.39 6.09 0.38", "153 (InGa2) 1.81 2.08 4.71 4.30 4.97 4.71 0.38", "154 (In2Ga2) 1.89 2.34 -2.99 -2.92 -3.04 -2.99 0.88", "155 (In2Ga) 1.83 2.10 5.90 5.52 6.12 5.90 0.38", "156 (Ga3) 1.84 2.00 5.73 5.38 5.92 5.75 0.47", "157 (InGa2) 1.85 2.13 5.98 5.56 6.21 6.00 0.39", "158 (In3) 2.05 2.15 5.94 5.44 6.21 5.93 0.24", "159 (InGa2) 1.80 2.22 4.29 3.99 4.49 4.31 0.76", "160 (InGa2) 1.87 2.17 3.65 3.44 3.81 3.66 0.40", "161 (In2Ga) 1.89 2.15 4.90 4.48 5.18 4.91 0.06", "162 (InGa2) 1.85 2.22 5.70 5.33 5.92 5.71 0.43", "163 (InGa2) 1.84 2.16 5.49 5.08 5.75 5.50 0.07", "164 (InGa2) 1.84 2.22 4.51 4.26 4.66 4.52 0.58", "165 (In2Ga) 1.84 2.13 5.51 5.02 5.81 5.51 0.18", "166 (In2Ga2) 2.00 2.36 -2.82 -2.69 -2.91 -2.82 0.35", "167 (InGa2) 1.86 2.20 2.89 2.65 3.08 2.90 0.80", "168 (Ga4) 1.86 2.21 2.71 2.61 2.78 2.72 0.77", "169 (Ga3) 1.86 1.96 4.00 3.72 4.17 4.01 0.39", "170 (Ga3) 1.86 1.97 5.63 5.32 5.78 5.65 0.65", "171 (InGa2) 1.82 2.33 6.06 5.73 6.25 6.08 0.49", "172 (InGa2) 1.83 2.16 5.11 4.84 5.25 5.11 0.14", "173 (In2Ga) 1.81 2.10 4.91 4.42 5.19 4.90 0.33", "174 (Ga2) 1.79 1.80 4.67 4.43 4.79 4.69 0.93", "175 (InGa2) 1.85 2.21 4.90 4.59 5.09 4.91 0.48", "176 (Ga3) 1.85 1.96 5.39 5.00 5.61 5.41 0.36", "177 (InGa2) 1.90 2.07 4.23 3.93 4.46 4.23 0.61", "178 (InGa2) 1.91 2.17 5.22 4.92 5.43 5.22 0.31", "179 (InGa2) 1.82 2.18 6.07 5.70 6.29 6.08 0.15"], "mean_size_of_C_Q_MHz": {"all": {"r²SCAN": 4.81, "LAK": 4.5, "HSE06": 5.0, "semicore r²SCAN": 4.81}, "the 3 with 2 metals": {"r²SCAN": 4.7, "LAK": 4.43, "HSE06": 4.86, "semicore r²SCAN": 4.72}, "the 87 with 3 metals": {"r²SCAN": 5.2, "LAK": 4.85, "HSE06": 5.41, "semicore r²SCAN": 5.21}, "the 18 with 4 metals": {"r²SCAN": 2.94, "LAK": 2.8, "HSE06": 3.04, "semicore r²SCAN": 2.94}}}, "run_times": ["r²SCAN ground state, with core levels and field gradients, in VASP (180 atoms): 852 s on 16 vCPUs (AMD EPYC).", "LAK ground state, with core levels and field gradients, in VASP (180 atoms): 830 s on 16 vCPUs (Intel Xeon).", "HSE06 ground state, with core levels and field gradients, in VASP (180 atoms): 3,169 s on 16 vCPUs (AMD EPYC).", "semicore r²SCAN ground state, with core levels and field gradients, in VASP (180 atoms): 1,818 s on 16 vCPUs (AMD EPYC)."]}